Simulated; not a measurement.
{"formula": "NaYbS2", "space_group": "R-3m", "property": "relaxed structure and ground state", "method": {"name": "vdW-DF3-opt2", "program": "VASP 6.6.1", "in_general": "The crystal is relaxed with density functional theory in VASP, a plane-wave PAW code, using vdW-DF3-opt2, a nonlocal van der Waals functional, with spin. DFT starts from a learned potential's guess (PET-MAD or PET-OMat) where that lies near the starting structure, and from the starting structure too where the guess goes far. A few collinear magnetic orders are tried wherever a moment survives, and the relaxation keeps the starting symmetry unless such an order lowers it. All this is at 0 K, for perfectly ordered crystals, without zero-point energy, spin–orbit coupling or a Hubbard U. VASP gives the energies, forces and stresses, and our own optimiser moves the atoms and the cell, with the stress corrected for the finite cutoff.", "caveats": ["The ground state's runs didn't search the filling of the open d or f shell, so a state of lower energy, perhaps with a gap, may have been missed."]}, "notes": ["Yb's 4f electrons are in the valence. Functionals often place such levels poorly, and we haven't tested vdW-DF3-opt2 on them."], "caution": "Some of these results are doubtful; see the notes after them.", "values": {"volume_Å3_per_atom": 21.73, "density_g_per_cm3": 4.97, "formation_energy_eV_per_atom": -1.669, "band_gap_eV": 0.0, "magnetic_order": "antiferromagnetic", "net_spin_moment_μB_per_formula_unit": 0.0, "largest_atomic_spin_moment_μB": 0.5}, "structure": {"cell": {"a": 3.911, "c": 19.687}, "sites": [["Na", "3a", 0, 0, 0], ["Yb", "3b", 0, 0, 0.5], ["S", "6c", 0, 0, 0.2427]], "relaxed_in": "vdW-DF3-opt2", "starting_structure": "a measured one from the Crystallography Open Database", "before_relaxation": {"space_group": "R-3m", "cell": {"a": 3.901, "c": 19.736}, "sites": [["Na", "3a", 0, 0, 0], ["Yb", "3b", 0, 0, 0.5], ["S", "6c", 0, 0, 0.2428]]}}, "measured": ["Measured at 293 K: a = 3.901 Å and c = 19.736 Å (Schleid and Lissner, European Journal of Solid State and Inorganic Chemistry 30, 829, 1993; COD 4030532). The relaxed volume is 0.3% larger. In the measured cell, the relaxed fractional coordinates put every atom within 0.01 Å of its measured place."], "notes_on_the_results": {"notes": ["Relaxed NaYbS₂: space group R-3m, 4 atoms in the primitive cell, 21.73 Å³ per atom, 4.97 g/cm³", "Neighbours: Na has 6 S at 2.88 Å [NaS₆ octahedron, angles 86 to 94°]. Yb has 6 S at 2.71 Å [YbS₆ octahedron]. S has 3 Yb at 2.71 Å and 3 Na at 2.88 Å. The shortest Na–Na distance is 3.91 Å, Yb–Yb 3.91 Å and Na–Yb 3.98 Å.", "Formation energy: −1.669 eV per atom, from bcc Na (space group Im-3m), fcc Yb (space group Fm-3m) and orthorhombic S₈ (space group Fddd).", "Magnetism: undecided, since the lowest states are too close to rank with confidence. One has a net moment of 0.7 μB per formula unit, and the results here are for another, which is antiferromagnetic, with no net moment. Spins are parallel out to 6.77 Å, and opposed in all of the Yb–Yb pairs at 6.94 Å and in none at 7.82 Å. The spins form alternating (001) layers, 6.6 Å apart. The moments within atomic spheres, whose radii are about 0.4 of each atom's shortest bond and so grow with it, are Yb ±0.50, S ±0.08 μB.", "This is the lowest state found from 12 collinear starts. On the structure relaxed from parallel spins, rougher runs with fewer k-points give the states these energies in meV per Yb, by the share of Yb–Yb pairs that are opposed: this order (none at 3.92 Å, none at 6.78 Å and all at 6.91 Å), −3.0; parallel, 0; 2/3 at 3.92 Å, 2/3 at 6.78 Å and half at 6.91 Å, +9.0; 2/3 at 3.92 Å, 2/3 at 6.78 Å and 2/3 at 6.91 Å, +9.3. With each relaxed and with the full k-points, this state lies 2.7 meV per Yb below parallel spins. The list leaves out further states, from +9.3 up.", "Band gap (vdW-DF3-opt2): none, so it is a metal. The density of states at the Fermi level, averaged over about 0.1 eV, is 1.33 per eV per atom."]}, "run_times": {"this_calculation": ["VASP, vdW-DF3-opt2 single point, 15 runs: from 30 s (4 atoms, 256 k-points, light settings) to 5.8 min (8 atoms, 800 k-points, spin-polarised) on 16 vCPUs, summing to 30 min.", "VASP, vdW-DF3-opt2 single point, 3 runs (16 atoms, 64 k-points, spin-polarised, light settings): 3.6 to 4.8 min each on 32 vCPUs (Intel Xeon), summing to 12 min.", "The learned potential PET-OMat, finite-difference Hessian to precondition DFT's relaxation, 4 runs: from 9 s to 17 s (both of those: 4 atoms) on 4 vCPUs (Intel Xeon), summing to 50 s.", "VASP, vdW-DF3-opt2 relaxation, 4 runs (spin-polarised): from 6.1 min (4 atoms, 1,372 k-points, 3 steps) to 32 min (8 atoms, 800 k-points, 5 steps) on 16 vCPUs, summing to 52 min.", "VASP, vdW-DF3-opt2 single point with band energies (8 atoms, 800 k-points, bands at 88 k-points, spin-polarised): 7.3 min on 16 vCPUs (AMD EPYC).", "Together these used 30 vCPU-hours."]}}